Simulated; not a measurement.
{"formula": "B3N3H12", "space_group": "Pbcm", "property": "electric field gradients and quadrupole couplings", "method": {"name": "r²SCAN+rVV10", "program": "dft", "known_error": "In our tests on 74 crystals, 83 quadrupole couplings of various elements lay typically 10% from the measured ones, and within 25% four times in five, though small ones can be far off."}, "notes": ["The gradients are for atoms at rest. Vzz is the tensor's principal value of largest size. A coupling is the size of eQVzz/h, for the isotope's tabulated quadrupole moment Q (Stone, IAEA, INDC(NDS)-0833, 2021). A site's number counts its element's sites in the structure's order.", "Our tests had no ²H, and no ¹⁴N in a molecule. Where water or a CH₃, NH₃ or NH₄ group turns, a measured coupling is an average, and can be far smaller.", "The remaining notes are on the crystal's structure and ground state.", "In a crystal of molecules, the gap in r²SCAN+rVV10 was typically 35 to 45% narrower than by G₀W₀ in our tests."], "caution": "Some of these results are doubtful; see the notes after them.", "structure": {"cell": {"a": 4.283, "b": 12, "c": 10.979}, "sites": [["N", "4d", 0.2443, 0.1322, 0.25], ["N", "8e", 0.245, 0.5506, 0.6346], ["H", "4d", 0.007, 0.1407, 0.25], ["H", "4d", 0.243, 0.7898, 0.25], ["H", "4d", 0.3261, 0.2121, 0.25], ["H", "4d", 0.3595, 0.3794, 0.25], ["H", "8e", 0.0076, 0.5548, 0.627], ["H", "8e", 0.2443, 0.1215, 0.0409], ["H", "8e", 0.3259, 0.5899, 0.5585], ["H", "8e", 0.36, 0.576, 0.1268], ["B", "4d", 0.3559, 0.8828, 0.25], ["B", "8e", 0.3556, 0.0745, 0.1293]], "relaxed_in": "r²SCAN+rVV10", "starting_structure": "a measured one from the Crystallography Open Database"}, "values": {"sites": {"N1": {"Vzz_1e21_V_per_m2": 2.8, "asymmetry": 0.95, "isotope": "14N", "quadrupole_coupling_size_MHz": 1.38, "highest_NQR_line_MHz": 1.37}, "N2": {"Vzz_1e21_V_per_m2": -2.92, "asymmetry": 1.0, "isotope": "14N", "quadrupole_coupling_size_MHz": 1.44, "highest_NQR_line_MHz": 1.44}, "H1": {"Vzz_1e21_V_per_m2": 3.36, "asymmetry": 0.03, "isotope": "2H", "quadrupole_coupling_size_MHz": 0.232, "highest_NQR_line_MHz": 0.176}, "H2": {"Vzz_1e21_V_per_m2": 1.83, "asymmetry": 0.01, "isotope": "2H", "quadrupole_coupling_size_MHz": 0.126, "highest_NQR_line_MHz": 0.095}, "H3": {"Vzz_1e21_V_per_m2": 3.32, "asymmetry": 0.02, "isotope": "2H", "quadrupole_coupling_size_MHz": 0.229, "highest_NQR_line_MHz": 0.173}, "H4": {"Vzz_1e21_V_per_m2": 1.78, "asymmetry": 0.03, "isotope": "2H", "quadrupole_coupling_size_MHz": 0.123, "highest_NQR_line_MHz": 0.093}, "H5": {"Vzz_1e21_V_per_m2": 3.37, "asymmetry": 0.03, "isotope": "2H", "quadrupole_coupling_size_MHz": 0.233, "highest_NQR_line_MHz": 0.176}, "H6": {"Vzz_1e21_V_per_m2": 1.76, "asymmetry": 0.04, "isotope": "2H", "quadrupole_coupling_size_MHz": 0.122, "highest_NQR_line_MHz": 0.092}, "H7": {"Vzz_1e21_V_per_m2": 3.35, "asymmetry": 0.03, "isotope": "2H", "quadrupole_coupling_size_MHz": 0.231, "highest_NQR_line_MHz": 0.175}, "H8": {"Vzz_1e21_V_per_m2": 1.79, "asymmetry": 0.05, "isotope": "2H", "quadrupole_coupling_size_MHz": 0.124, "highest_NQR_line_MHz": 0.094}, "B1": {"Vzz_1e21_V_per_m2": -1.21, "asymmetry": 0.77, "Vzz_axis": "at 32° to the line to its nearest atom, an H", "isotope": "11B", "quadrupole_coupling_size_MHz": 1.19, "highest_NQR_line_MHz": 0.652}, "B2": {"Vzz_1e21_V_per_m2": -1.24, "asymmetry": 0.78, "Vzz_axis": "at 33° to the line to its nearest atom, an H", "isotope": "11B", "quadrupole_coupling_size_MHz": 1.21, "highest_NQR_line_MHz": 0.666}}}, "ground_state": {"method": "r²SCAN+rVV10", "program": "dft", "energy_above_hull_meV_per_atom": 53, "magnetic_order": "none"}, "notes_on_the_results": {"notes": ["By Löwdin's projections, B1's p orbital along the axis of Vzz holds 0.97 electrons, and the two across it 0.66 each on average; B2's p orbital along the axis of Vzz holds 0.97 electrons, and the two across it 0.66 each on average. These counts move charge from anions to cations, so they compare only between sites with like neighbours, and to about 0.03 electron. In our tests such counts followed large changes of a gradient, but not always those of about 10%.", "Where the asymmetry is near 1, Vzz's sign and axis say little.", "The remaining notes are on the crystal's structure and ground state.", "Its volume ends 6% smaller than in the measured structure from which it began. The calculation leaves out thermal and zero-point expansion."]}, "run_times": {"this_property": ["r²SCAN+rVV10 single point with electric field gradients (72 atoms, 84 k-points): 13 s on 16 vCPUs (AMD EPYC).", "r²SCAN+rVV10 single point (72 atoms, 84 k-points): 22 s on 16 vCPUs (AMD EPYC).", "Together these used 9.3 vCPU-minutes."]}}